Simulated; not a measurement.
{"formula": "C16H10F4O2S2", "space_group": "C2/c", "property": "refractive index and optical absorption", "method": {"name": "r²SCAN+rVV10 by independent particles, moved to HSE06's gap, without excitons, local fields, phonons or spin–orbit coupling", "program": "dft", "known_error": "In our tests on three crystals of molecules or rare-gas atoms the refractive index was 6 to 9% too high, partly because their relaxed cells are denser than the measured ones."}, "notes": ["Local fields, which are strong in a molecule or a molecular ion, would lower the index most along its bonds, and can halve the birefringence, though they hardly changed a carbonate's.", "The onsets rest on HSE06's gap, which is too narrow in such crystals, and leave out excitons, which lower a real edge and so take back much of that error, or reverse it. In our two tests, that gap lay 0.3 and 0.4 eV above the measured edge of absorption.", "The remaining notes are on the crystal's structure and ground state.", "In a crystal of molecules, the gap in r²SCAN+rVV10 was typically 35 to 45% narrower than by G₀W₀ in our tests."], "structure": {"cell": {"a": 20.753, "b": 7.914, "c": 9.672, "beta": 111.42}, "sites": [["C", "8f", 0.0328, 0.1192, 0.3028], ["C", "8f", 0.0354, 0.0703, 0.8154], ["C", "8f", 0.064, 0.4597, 0.172], ["C", "8f", 0.0875, 0.235, 0.3791], ["C", "8f", 0.1006, 0.388, 0.3222], ["C", "8f", 0.1393, 0.1941, 0.5176], ["C", "8f", 0.1899, 0.3157, 0.5672], ["C", "8f", 0.2506, 0.3103, 0.7012], ["H", "8f", 0.0083, 0.4702, 0.1457], ["H", "8f", 0.0708, 0.3751, 0.0891], ["H", "8f", 0.0838, 0.4161, 0.66], ["H", "8f", 0.1404, 0.0797, 0.58], ["H", "8f", 0.2472, 0.3007, 0.2276], ["O", "8f", 0.2033, 0.0837, 0.2649], ["S", "8f", 0.1747, 0.4803, 0.4412], ["F", "8f", 0.0327, 0.1359, 0.9437], ["F", "8f", 0.0882, 0.1509, 0.7922]], "relaxed_in": "r²SCAN+rVV10", "starting_structure": "a measured one from the Crystallography Open Database"}, "values": {"refractive_index_at_long_wavelengths": 1.86, "electronic_permittivity": 3.45, "refractive_index_at_589_nm": 1.95, "refractive_index_at_589_nm_by_polarisation": {"at 25° from c": 1.65, "along b": 1.86, "at 46° from a": 2.29}, "birefringence_at_long_wavelengths": 0.507, "birefringence_at_589_nm": 0.639, "abbe_number": 11, "onset_of_direct_absorption_at_1_per_μm_eV": 3.55, "onset_above_band_gap_eV": 0.02, "onset_of_direct_absorption_at_10_per_μm_eV": 3.72, "direct_absorption_at_589_nm_per_μm": 0, "efficiency_of_an_ideal_solar_cell_0.5_μm_thick_by_direct_absorption_percent": 1.1}, "ground_state": {"method": "r²SCAN+rVV10", "program": "dft", "energy_above_hull_meV_per_atom": 312, "magnetic_order": "none"}, "notes_on_the_results": {"notes": ["Every transition is moved up by 0.71 eV, which makes the least direct gap 3.52 eV, as in HSE06. That is also its band gap.", "The transition across r²SCAN+rVV10's least direct gap, at Γ, is forbidden or nearly so: its Kane energy 2|p|²/m is under 0.01 eV. The first transition at that point whose mean Kane energy is 1 eV or more lies 0.49 eV higher.", "Some polarisation reaches 1 per μm at 3.53 eV, and at 3.71 eV all of them do, a spread of 0.18 eV. The first polarisation lies perpendicular to the bc plane and the last at 5° from c, 88° apart.", "Up to 11 eV, the mean ε₂, smoothed by 0.1 eV, has peaks of 7.9 at 4.1 eV, 1.4 at 6.0 eV, 1.5 at 8.2 eV and 2.3 at 9.4 eV.", "The remaining notes are on the crystal's structure and ground state.", "Its volume ends 6% smaller than in the measured structure from which it began. The calculation leaves out thermal and zero-point expansion."]}, "run_times": {"this_property": ["HSE06 single point with band energies (68 atoms, 15 k-points, bands at 6 k-points): 76 s on 32 vCPUs (Intel Xeon).", "r²SCAN+rVV10 single point with independent-particle optics (68 atoms, 36 k-points, 299 bands, k·p interpolation between the k-points): 93 s on 16 vCPUs (Intel Xeon).", "r²SCAN+rVV10 single point with independent-particle optics (68 atoms, 36 k-points, 1 k-point for the optics, 98 empty bands): 21 s on 16 vCPUs (AMD EPYC).", "Together these used 71 vCPU-minutes."]}}